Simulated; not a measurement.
{"formula": "YbWN3", "space_group": "C2/c", "property": "effective masses", "method": {"name": "r²SCAN without spin–orbit coupling or phonons, as the bare bands' conductivity masses, averaged over each edge's carriers at 300 K", "program": "The DFT code and BoltzTraP2 26.3.1"}, "notes": ["A carrier's mass is the harmonic mean over directions.", "The distance to the next band is the least at one k-point, among the states within 0.1 eV of the edge.", "The masses are averaged over magnetic domains.", "Spin–orbit coupling on its heavy atoms can change the masses markedly.", "The moments are held in their order, which a real crystal may have lost at 300 K. Another order, even of nearly the same energy, can halve or double a heavy mass.", "The remaining notes are on the crystal's structure and ground state.", "r²SCAN binds trivalent Yb too weakly, by about 0.6 eV for each Yb atom beyond its usual error, and divalent YbCl₂ by 0.4, in our tests against measurement. It also puts Yb's filled 4f levels too high, which narrows the gap of a compound of divalent Yb or closes it.", "Beside the open 4f shell of trivalent Ce, Eu or Yb, the gap in r²SCAN usually opens at the 4f levels, and was 4 to 8 times too narrow in our tests on five oxides.", "r²SCAN can choose the wrong magnetic order, or give one to a crystal that really has none."], "caution": "Some of these results are doubtful; see the notes after them.", "structure": {"cell": {"a": 11.008, "b": 9.525, "c": 6.195, "beta": 112.51}, "sites": [["Yb", "4e", 0, 0.0893, 0.25], ["Yb", "4e", 0, 0.7179, 0.25], ["W", "8f", 0.2078, 0.4108, 0.222], ["N", "8f", 0.1103, 0.1056, 0.6549], ["N", "8f", 0.1296, 0.243, 0.1621], ["N", "8f", 0.1427, 0.4837, 0.9187]], "relaxed_in": "r²SCAN", "starting_structure": "a guess, made by putting other elements into another crystal's structure, and relaxing or resizing it with learned potentials"}, "values": {"electron_mass_mₑ": 20, "electron_masses_by_direction_mₑ": {"at 5° from a": 14, "along b": 19, "at 5° from the normal to the ab plane": 42}, "electron_density_of_states_mass_mₑ": 11, "effective_density_of_conduction_states_at_300_K_per_cm3": 9.1e+20, "distance_to_the_next_conduction_band_of_its_spin_eV": 0.0, "hole_mass_mₑ": 2.2, "hole_masses_by_direction_mₑ": {"at 3° from the normal to the ab plane": 1.3, "at 3° from a": 3.0, "along b": 4.2}, "hole_density_of_states_mass_mₑ": 2.7, "effective_density_of_valence_states_at_300_K_per_cm3": 1.1e+20, "distance_to_the_next_valence_band_of_its_spin_eV": 0.03}, "ground_state": {"method": "r²SCAN", "program": "dft", "energy_above_hull_meV_per_atom": 14, "magnetic_order": "antiferromagnetic"}, "notes_on_the_results": {"notes": ["The gap of these bands, 0.35 eV, is well under HSE06's, 2.84, so their edges may be other states than the real ones, or have other shapes.", "The magnetic cell is twice as large as the crystal's primitive cell. That folds the bands, so the next band can be the same one, brought from another wavevector.", "The remaining notes are on the crystal's structure and ground state.", "The crystal lies 14 meV per atom above another structure of this formula, one built by analogy with a form of LuWN₃, in space group P2_1/m.", "The ground state's band edges weren't searched for again with spin–orbit coupling, so its gap with that may be too wide."], "on_the_method": {"known_error": "We have no test on magnets or on bands as narrow as its electrons', whose masses depend strongly on the functional, and whose real carriers often hop as small polarons."}}, "run_times": {"this_property": ["r²SCAN single point with band energies, 10 runs (40 atoms, 72 k-points, spin-polarised): from 39 s (bands at 1 k-point) to 5.0 min (bands at 134 k-points) on 16 vCPUs, summing to 30 min.", "BoltzTraP2, band interpolation and Boltzmann transport (40 atoms, 26 bands, 581 irreducible k-points): 8 s on 4 vCPUs (Intel Xeon).", "Together these used 8.0 vCPU-hours."]}}